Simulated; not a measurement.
{"material": "amorphous Zr₀.₆Ca₀.₄O₁.₆ on GaN", "family": "amorphous insulators on GaN and silicon carbide", "design": {"channel": "GaN", "host": "Zr", "guest": "Ca", "share": 0.4, "nitrogen": 0}, "what": "one periodic stack of amorphous Zr₀.₆Ca₀.₄O₁.₆ and GaN(0001), with two interfaces", "formula": "Ca17Ga120Zr25H18N120O76", "method": "Quenched from the melt with the learned potential PET-MAD, and partly relaxed in r²SCAN with the channel's inner planes held. The barriers use this stack's line-up, HSE06 edges for the channel, and dielectric-dependent PBE0 edges for the vibrating glass. The channel is two mirrored halves, whose backs are capped with hydrogen and face each other across a gap.", "check_against_measurements": {"summary": "Barriers for holes were compared with 18 photoemission values from three groups, mostly of simple oxides on GaN. A change of insulator within one group's values was 0.63 eV off, against 1.03 eV for predicting no change, but among the metal oxides alone it was hardly better than predicting no change. Barriers for electrons failed the same check (1.6 eV off, no better than no change), and oxynitrides, the interface's own dipole and the other properties are unchecked.", "properties": {"barrier for holes": {"bar": "missed, with an error in a change of 0.63 eV, where 0.5 was allowed and predicting no change gives 1.03", "least_change_taken_as_resolved": "0.65 eV"}}, "failed": {"barrier for electrons": "an error in a change of 1.63 eV, against a bar of 0.50 and 1.60 for predicting no change"}}, "known_limit": "Against 12 measured cases on GaN and SiC, ten of this method's conduction edges were within about 0.8 eV, as often high as low. MgO's was about 3 eV too low, and that of an oxide of Al and Ti 1.5 eV too high. So a change in the barrier for electrons between insulators was no better than predicting none.", "caveats": ["By our own rule, a cell is partly crystallised if its cations' strongest Bragg peak is over half a perfect crystal's. Glassy ones have 0.15 to 0.4 of it, and some lie between.", "The hybrid's gaps of these glasses can miss those of real films by about 2 eV either way. Silica's is 9.9 eV against a measured 8.9 (Afanas'ev and Stesmans, 2000), and MgO's barriers on GaN are 2.3 eV for holes and 0.1 for electrons, against a measured 1.2 and 2.8 (Supardan and colleagues, 2019)."], "against_photoemission": "This very pair wasn't compared. In the check's ZrO₂ on GaN, the insulator's conduction edge over the channel's valence edge is 0.32 eV below one group's measured value, and the barrier for holes is 0.75 eV above one group's measured value. This design may miss by another amount.", "quench_ps": 13.8, "partly_crystallised": false, "strongest_bragg_peak_of_the_cations": 0.238, "barriers_ev": {"electrons": 1.233, "holes": 1.407}, "r2scan_gap_at_one_k_point_ev": 2.13, "largest_force_left_ev_angstrom": 0.108, "structure_from_learned_potential": {"lattice_angstrom": [[9.567, 5.524, 0.0], [-9.567, 5.524, 0.0], [0.0, 0.0, 47.593]], "sites_fractional": [["Ga", 0.0056, 0.4983, 0.5897], ["Ga", 0.1664, 0.8269, 0.5879], ["Ga", 0.0039, 0.002, 0.5893], ["Ga", 0.1685, 0.3348, 0.5882], ["Ga", 0.3363, 0.6719, 0.5876], ["Ga", 0.3366, 0.1626, 0.589], ["Ga", 0.5015, 0.4971, 0.587], ["Ga", 0.6689, 0.8357, 0.5897], ["Ga", 0.503, 0.0045, 0.5927], ["Ga", 0.6764, 0.3376, 0.5937], ["Ga", 0.8328, 0.6687, 0.5892], ["Ga", 0.8332, 0.1642, 0.5905], ["N", 0.1667, 0.6636, 0.5745], ["N", 0.3339, 0.9958, 0.5761], ["N", 0.1712, 0.1683, 0.5762], ["N", 0.3365, 0.5028, 0.5753], ["N", 0.5051, 0.8393, 0.5766], ["N", 0.5049, 0.3298, 0.5767], ["N", 0.6668, 0.6685, 0.5756], ["N", 0.8361, 0.9982, 0.5763], ["N", 0.6685, 0.1691, 0.5772], ["N", 0.8387, 0.5033, 0.5773], ["N", 0.0008, 0.8338, 0.5759], ["N", 0.0, 0.3306, 0.5757], ["Ga", 0.166, 0.6658, 0.5342], ["Ga", 0.3343, 0.9993, 0.5352], ["Ga", 0.1674, 0.1667, 0.535], ["Ga", 0.3337, 0.5005, 0.5345], ["Ga", 0.5013, 0.8353, 0.5354], ["Ga", 0.5015, 0.3321, 0.5354], ["Ga", 0.6671, 0.6676, 0.5347], ["Ga", 0.8337, 0.0, 0.5352], ["Ga", 0.6666, 0.1672, 0.5362], ["Ga", 0.8335, 0.4996, 0.5358], ["Ga", 0.9999, 0.8333, 0.5349], ["Ga", 0.9993, 0.3327, 0.535], ["N", 0.0, 0.5, 0.5215], ["N", 0.1667, 0.8333, 0.5215], ["N", 0.0, 0.0, 0.5215], ["N", 0.1667, 0.3333, 0.5215], ["N", 0.3333, 0.6667, 0.5215], ["N", 0.3333, 0.1667, 0.5215], ["N", 0.5, 0.5, 0.5215], ["N", 0.6667, 0.8333, 0.5215], ["N", 0.5, 0.0, 0.5215], ["N", 0.6667, 0.3333, 0.5215], ["N", 0.8333, 0.6667, 0.5215], ["N", 0.8333, 0.1667, 0.5215], ["Ga", 0.0, 0.5, 0.4804], ["Ga", 0.1667, 0.8333, 0.4804], ["Ga", 0.0, 0.0, 0.4804], ["Ga", 0.1667, 0.3333, 0.4804], ["Ga", 0.3333, 0.6667, 0.4804], ["Ga", 0.3333, 0.1667, 0.4804], ["Ga", 0.5, 0.5, 0.4804], ["Ga", 0.6667, 0.8333, 0.4804], ["Ga", 0.5, 0.0, 0.4804], ["Ga", 0.6667, 0.3333, 0.4804], ["Ga", 0.8333, 0.6667, 0.4804], ["Ga", 0.8333, 0.1667, 0.4804], ["N", 0.1667, 0.6667, 0.4669], ["N", 0.3333, 1.0, 0.4669], ["N", 0.1667, 0.1667, 0.4669], ["N", 0.3333, 0.5, 0.4669], ["N", 0.5, 0.8333, 0.4669], ["N", 0.5, 0.3333, 0.4669], ["N", 0.6667, 0.6667, 0.4669], ["N", 0.8333, 1.0, 0.4669], ["N", 0.6667, 0.1667, 0.4669], ["N", 0.8333, 0.5, 0.4669], ["N", 0.0, 0.8333, 0.4669], ["N", 1.0, 0.3333, 0.4669], ["Ga", 0.1667, 0.6667, 0.4258], ["Ga", 0.3333, 1.0, 0.4258], ["Ga", 0.1667, 0.1667, 0.4258], ["Ga", 0.3333, 0.5, 0.4258], ["Ga", 0.5, 0.8333, 0.4258], ["Ga", 0.5, 0.3333, 0.4258], ["Ga", 0.6667, 0.6667, 0.4258], ["Ga", 0.8333, 1.0, 0.4258], ["Ga", 0.6667, 0.1667, 0.4258], ["Ga", 0.8333, 0.5, 0.4258], ["Ga", 0.0, 0.8333, 0.4258], ["Ga", 1.0, 0.3333, 0.4258], ["N", 0.0, 0.5, 0.4124], ["N", 0.1667, 0.8333, 0.4124], ["N", 0.0, 0.0, 0.4124], ["N", 0.1667, 0.3333, 0.4124], ["N", 0.3333, 0.6667, 0.4124], ["N", 0.3333, 0.1667, 0.4124], ["N", 0.5, 0.5, 0.4124], ["N", 0.6667, 0.8333, 0.4124], ["N", 0.5, 0.0, 0.4124], ["N", 0.6667, 0.3333, 0.4124], ["N", 0.8333, 0.6667, 0.4124], ["N", 0.8333, 0.1667, 0.4124], ["Ga", 0.0, 0.5, 0.3713], ["Ga", 0.1667, 0.8333, 0.3713], ["Ga", 0.0, 0.0, 0.3713], ["Ga", 0.1667, 0.3333, 0.3713], ["Ga", 0.3333, 0.6667, 0.3713], ["Ga", 0.3333, 0.1667, 0.3713], ["Ga", 0.5, 0.5, 0.3713], ["Ga", 0.6667, 0.8333, 0.3713], ["Ga", 0.5, 0.0, 0.3713], ["Ga", 0.6667, 0.3333, 0.3713], ["Ga", 0.8333, 0.6667, 0.3713], ["Ga", 0.8333, 0.1667, 0.3713], ["N", 0.1667, 0.6667, 0.3578], ["N", 0.3333, 1.0, 0.3578], ["N", 0.1667, 0.1667, 0.3578], ["N", 0.3333, 0.5, 0.3578], ["N", 0.5, 0.8333, 0.3578], ["N", 0.5, 0.3333, 0.3578], ["N", 0.6667, 0.6667, 0.3578], ["N", 0.8333, 1.0, 0.3578], ["N", 0.6667, 0.1667, 0.3578], ["N", 0.8333, 0.5, 0.3578], ["N", 0.0, 0.8333, 0.3578], ["N", 1.0, 0.3333, 0.3578], ["H", 0.3333, 1.0, 0.3364], ["H", 0.1667, 0.1667, 0.3364], ["H", 0.3333, 0.5, 0.3364], ["H", 0.5, 0.8333, 0.3364], ["H", 0.6667, 0.6667, 0.3364], ["H", 0.6667, 0.1667, 0.3364], ["H", 0.8333, 0.5, 0.3364], ["H", 0.0, 0.8333, 0.3364], ["H", 1.0, 0.3333, 0.3364], ["Ga", 0.9981, 0.4985, 0.9996], ["Ga", 0.1659, 0.8332, 0.9997], ["Ga", 0.0012, 0.0, 0.0006], ["Ga", 0.1613, 0.33, 0.9994], ["Ga", 0.3272, 0.6627, 0.0003], ["Ga", 0.3321, 0.1645, 0.0007], ["Ga", 0.4989, 0.4993, 0.0076], ["Ga", 0.6655, 0.8341, 0.0], ["Ga", 0.4945, 0.9936, 0.9986], ["Ga", 0.6692, 0.3361, 0.9994], ["Ga", 0.8374, 0.6666, 0.0017], ["Ga", 0.8285, 0.1648, 0.9982], ["N", 0.1628, 0.666, 0.0138], ["N", 0.3332, 0.9985, 0.0136], ["N", 0.1666, 0.1672, 0.0135], ["N", 0.3304, 0.4972, 0.0137], ["N", 0.497, 0.8288, 0.0132], ["N", 0.4997, 0.3321, 0.0137], ["N", 0.6672, 0.6672, 0.0136], ["N", 0.8335, 0.0002, 0.0131], ["N", 0.6601, 0.1641, 0.0123], ["N", 0.8329, 0.4988, 0.0144], ["N", 0.0019, 0.8347, 0.0143], ["N", 0.9946, 0.3298, 0.0132], ["Ga", 0.1654, 0.6666, 0.0545], ["Ga", 0.3336, 0.9991, 0.0544], ["Ga", 0.1665, 0.1669, 0.0544], ["Ga", 0.3309, 0.4996, 0.0553], ["Ga", 0.4996, 0.8332, 0.0543], ["Ga", 0.5004, 0.3312, 0.0553], ["Ga", 0.6687, 0.6688, 0.0554], ["Ga", 0.834, 0.001, 0.0542], ["Ga", 0.6659, 0.166, 0.0537], ["Ga", 0.8338, 0.4995, 0.0548], ["Ga", 0.0013, 0.8342, 0.0549], ["Ga", 0.9985, 0.3326, 0.054], ["N", 0.0, 0.5, 0.068], ["N", 0.1667, 0.8333, 0.068], ["N", 0.0, 0.0, 0.068], ["N", 0.1667, 0.3333, 0.068], ["N", 0.3333, 0.6667, 0.068], ["N", 0.3333, 0.1667, 0.068], ["N", 0.5, 0.5, 0.068], ["N", 0.6667, 0.8333, 0.068], ["N", 0.5, 0.0, 0.068], ["N", 0.6667, 0.3333, 0.068], ["N", 0.8333, 0.6667, 0.068], ["N", 0.8333, 0.1667, 0.068], ["Ga", 0.0, 0.5, 0.1091], ["Ga", 0.1667, 0.8333, 0.1091], ["Ga", 0.0, 0.0, 0.1091], ["Ga", 0.1667, 0.3333, 0.1091], ["Ga", 0.3333, 0.6667, 0.1091], ["Ga", 0.3333, 0.1667, 0.1091], ["Ga", 0.5, 0.5, 0.1091], ["Ga", 0.6667, 0.8333, 0.1091], ["Ga", 0.5, 0.0, 0.1091], ["Ga", 0.6667, 0.3333, 0.1091], ["Ga", 0.8333, 0.6667, 0.1091], ["Ga", 0.8333, 0.1667, 0.1091], ["N", 0.1667, 0.6667, 0.1226], ["N", 0.3333, 1.0, 0.1226], ["N", 0.1667, 0.1667, 0.1226], ["N", 0.3333, 0.5, 0.1226], ["N", 0.5, 0.8333, 0.1226], ["N", 0.5, 0.3333, 0.1226], ["N", 0.6667, 0.6667, 0.1226], ["N", 0.8333, 1.0, 0.1226], ["N", 0.6667, 0.1667, 0.1226], ["N", 0.8333, 0.5, 0.1226], ["N", 0.0, 0.8333, 0.1226], ["N", 1.0, 0.3333, 0.1226], ["Ga", 0.1667, 0.6667, 0.1637], ["Ga", 0.3333, 1.0, 0.1637], ["Ga", 0.1667, 0.1667, 0.1637], ["Ga", 0.3333, 0.5, 0.1637], ["Ga", 0.5, 0.8333, 0.1637], ["Ga", 0.5, 0.3333, 0.1637], ["Ga", 0.6667, 0.6667, 0.1637], ["Ga", 0.8333, 1.0, 0.1637], ["Ga", 0.6667, 0.1667, 0.1637], ["Ga", 0.8333, 0.5, 0.1637], ["Ga", 0.0, 0.8333, 0.1637], ["Ga", 1.0, 0.3333, 0.1637], ["N", 0.0, 0.5, 0.1772], ["N", 0.1667, 0.8333, 0.1772], ["N", 0.0, 0.0, 0.1772], ["N", 0.1667, 0.3333, 0.1772], ["N", 0.3333, 0.6667, 0.1772], ["N", 0.3333, 0.1667, 0.1772], ["N", 0.5, 0.5, 0.1772], ["N", 0.6667, 0.8333, 0.1772], ["N", 0.5, 0.0, 0.1772], ["N", 0.6667, 0.3333, 0.1772], ["N", 0.8333, 0.6667, 0.1772], ["N", 0.8333, 0.1667, 0.1772], ["Ga", 0.0, 0.5, 0.2183], ["Ga", 0.1667, 0.8333, 0.2183], ["Ga", 0.0, 0.0, 0.2183], ["Ga", 0.1667, 0.3333, 0.2183], ["Ga", 0.3333, 0.6667, 0.2183], ["Ga", 0.3333, 0.1667, 0.2183], ["Ga", 0.5, 0.5, 0.2183], ["Ga", 0.6667, 0.8333, 0.2183], ["Ga", 0.5, 0.0, 0.2183], ["Ga", 0.6667, 0.3333, 0.2183], ["Ga", 0.8333, 0.6667, 0.2183], ["Ga", 0.8333, 0.1667, 0.2183], ["N", 0.1667, 0.6667, 0.2317], ["N", 0.3333, 1.0, 0.2317], ["N", 0.1667, 0.1667, 0.2317], ["N", 0.3333, 0.5, 0.2317], ["N", 0.5, 0.8333, 0.2317], ["N", 0.5, 0.3333, 0.2317], ["N", 0.6667, 0.6667, 0.2317], ["N", 0.8333, 1.0, 0.2317], ["N", 0.6667, 0.1667, 0.2317], ["N", 0.8333, 0.5, 0.2317], ["N", 0.0, 0.8333, 0.2317], ["N", 1.0, 0.3333, 0.2317], ["H", 0.3333, 1.0, 0.2532], ["H", 0.1667, 0.1667, 0.2532], ["H", 0.3333, 0.5, 0.2532], ["H", 0.5, 0.8333, 0.2532], ["H", 0.6667, 0.6667, 0.2532], ["H", 0.6667, 0.1667, 0.2532], ["H", 0.8333, 0.5, 0.2532], ["H", 0.0, 0.8333, 0.2532], ["H", 1.0, 0.3333, 0.2532], ["Ca", 0.4349, 0.983, 0.8777], ["Zr", 0.9631, 0.3815, 0.7722], ["O", 0.6775, 0.8393, 0.9613], ["Zr", 0.1594, 0.9665, 0.6475], ["O", 0.2499, 0.0473, 0.6866], ["O", 0.4775, 0.092, 0.7997], ["O", 0.1545, 0.3454, 0.7936], ["O", 0.7843, 0.1355, 0.9608], ["Zr", 0.2537, 0.2571, 0.8151], ["Zr", 0.3043, 0.0086, 0.7765], ["O", 0.0899, 0.4921, 0.6837], ["O", 0.7066, 0.3525, 0.632], ["O", 0.6874, 0.9117, 0.6965], ["O", 0.835, 0.1452, 0.628], ["O", 0.3809, 0.6636, 0.7967], ["O", 0.6658, 0.8269, 0.6306], ["Ca", 0.6503, 0.0423, 0.7854], ["O", 0.2311, 0.3353, 0.6855], ["O", 0.9336, 0.1937, 0.6883], ["O", 0.4288, 0.4204, 0.7958], ["Ca", 0.0016, 0.3306, 0.8359], ["O", 0.8318, 0.1713, 0.8658], ["O", 0.183, 0.0844, 0.7917], ["Zr", 0.1854, 0.0149, 0.9372], ["Zr", 0.1008, 0.4293, 0.9327], ["O", 0.3981, 0.1679, 0.7456], ["O", 0.8418, 0.4454, 0.7566], ["O", 0.5827, 0.7003, 0.8594], ["O", 0.1164, 0.2928, 0.9037], ["O", 0.7765, 0.9489, 0.9128], ["Zr", 0.7078, 0.7847, 0.7273], ["O", 0.1787, 0.8684, 0.743], ["Zr", 0.3914, 0.6575, 0.8765], ["O", 0.6779, 0.6567, 0.6902], ["Zr", 0.0966, 0.3534, 0.7107], ["Ca", 0.634, 0.304, 0.7293], ["O", 0.4692, 0.8386, 0.9082], ["O", 0.7518, 0.66, 0.9165], ["O", 0.3281, 0.1391, 0.6286], ["O", 0.031, 0.4966, 0.6286], ["O", 0.5292, 0.6397, 0.7456], ["Ca", 0.5713, 0.3092, 0.8187], ["O", 0.4245, 0.6097, 0.6658], ["O", 0.1524, 0.4997, 0.7489], ["O", 0.3354, 0.159, 0.9623], ["O", 0.8396, 0.6702, 0.8011], ["Zr", 0.8858, 0.5933, 0.8334], ["O", 0.0128, 0.9845, 0.9615], ["Ca", 0.9476, 0.0796, 0.8837], ["O", 0.644, 0.1246, 0.7457], ["Zr", 0.2387, 0.6858, 0.8214], ["O", 0.6778, 0.3739, 0.9615], ["O", 0.4983, 0.0105, 0.631], ["O", 0.6094, 0.13, 0.9069], ["O", 0.1895, 0.8564, 0.9606], ["Zr", 0.7716, 0.2898, 0.884], ["O", 0.8121, 0.6743, 0.6283], ["O", 0.0287, 0.5318, 0.8064], ["Zr", 0.3012, 0.7795, 0.9355], ["Zr", 0.2772, 0.2984, 0.8819], ["Zr", 0.6506, 0.581, 0.8793], ["O", 0.984, 0.4925, 0.9611], ["O", 0.284, 0.3648, 0.7366], ["Zr", 0.3237, 0.5034, 0.7696], ["O", 0.017, 0.6571, 0.9163], ["O", 0.0154, 0.9295, 0.9079], ["O", 0.3221, 0.6894, 0.6258], ["O", 0.4795, 0.3287, 0.6929], ["O", 0.3826, 0.2638, 0.8467], ["O", 0.0263, 0.0092, 0.6287], ["O", 0.8047, 0.3859, 0.845], ["O", 0.3037, 0.1712, 0.9067], ["O", 0.8515, 0.6795, 0.9635], ["O", 0.1904, 0.3583, 0.6268], ["Ca", 0.6052, 0.6373, 0.8124], ["O", 0.385, 0.8052, 0.8509], ["Ca", 0.9569, 0.6274, 0.6503], ["Zr", 0.3031, 0.2101, 0.7154], ["O", 0.8852, 0.779, 0.7359], ["Ca", 0.4959, 0.8438, 0.6544], ["Ca", 0.4509, 0.5184, 0.7042], ["O", 0.2872, 0.6384, 0.9629], ["Zr", 0.642, 0.6514, 0.6486], ["O", 0.1221, 0.2104, 0.8491], ["Ca", 0.9869, 0.0943, 0.7678], ["Zr", 0.0671, 0.8969, 0.7147], ["Zr", 0.7592, 0.1029, 0.7167], ["Ca", 0.5136, 0.2512, 0.9301], ["O", 0.6838, 0.4158, 0.9009], ["O", 0.7612, 0.9518, 0.7525], ["O", 0.6599, 0.51, 0.841], ["Zr", 0.8341, 0.8378, 0.9381], ["O", 0.8676, 0.2083, 0.7965], ["O", 0.1426, 0.807, 0.6269], ["O", 0.0107, 0.8201, 0.6757], ["O", 0.6898, 0.2065, 0.6916], ["O", 0.2519, 0.9075, 0.9066], ["Zr", 0.2163, 0.5199, 0.649], ["Ca", 0.8639, 0.308, 0.6558], ["Zr", 0.6507, 0.9975, 0.9345], ["O", 0.0883, 0.0786, 0.7266], ["O", 0.8671, 0.7104, 0.8659], ["Ca", 0.9901, 0.684, 0.7681], ["O", 0.4744, 0.9477, 0.9597], ["O", 0.9442, 0.2386, 0.7408], ["Zr", 0.8333, 0.5208, 0.9362], ["O", 0.5143, 0.4891, 0.6258], ["O", 0.2392, 0.6005, 0.9094], ["O", 0.1482, 0.3365, 0.9618], ["O", 0.0923, 0.7069, 0.8511], ["O", 0.242, 0.5272, 0.85], ["Ca", 0.8623, 0.0122, 0.6558], ["Zr", 0.0528, 0.7832, 0.8867], ["Ca", 0.5341, 0.1906, 0.6575], ["O", 0.4355, 0.4892, 0.8921], ["O", 0.2162, 0.8211, 0.7965], ["O", 0.909, 0.3806, 0.9135], ["Ca", 0.3447, 0.3225, 0.6494]]}, "structure_after_r2scan": {"lattice_angstrom": [[9.567, 5.524, 0.0], [-9.567, 5.524, 0.0], [0.0, 0.0, 47.593]], "sites_fractional": [["Ga", 0.0054, 0.4984, 0.5896], ["Ga", 0.1673, 0.8282, 0.5882], ["Ga", 0.0033, 0.0024, 0.5889], ["Ga", 0.1691, 0.3359, 0.5881], ["Ga", 0.3358, 0.6714, 0.5881], ["Ga", 0.3363, 0.1637, 0.5889], ["Ga", 0.5021, 0.4974, 0.5876], ["Ga", 0.6698, 0.8355, 0.5896], ["Ga", 0.5028, 0.0047, 0.5924], ["Ga", 0.6746, 0.3364, 0.593], ["Ga", 0.8338, 0.6676, 0.5899], ["Ga", 0.8334, 0.1649, 0.5902], ["N", 0.1671, 0.6648, 0.5747], ["N", 0.334, 0.9967, 0.5761], ["N", 0.171, 0.1687, 0.576], ["N", 0.3377, 0.5038, 0.5754], ["N", 0.5052, 0.8388, 0.5768], ["N", 0.5043, 0.3303, 0.5765], ["N", 0.6681, 0.6682, 0.576], ["N", 0.8359, 0.9987, 0.5761], ["N", 0.6683, 0.1685, 0.5768], ["N", 0.8384, 0.5028, 0.5771], ["N", 0.001, 0.8338, 0.5762], ["N", 0.0006, 0.3311, 0.5756], ["Ga", 0.1661, 0.6661, 0.5344], ["Ga", 0.3342, 0.9995, 0.5352], ["Ga", 0.1674, 0.167, 0.535], ["Ga", 0.334, 0.5008, 0.5347], ["Ga", 0.5012, 0.8352, 0.5355], ["Ga", 0.5014, 0.3324, 0.5354], ["Ga", 0.6673, 0.6675, 0.535], ["Ga", 0.8335, 0.0001, 0.5351], ["Ga", 0.6665, 0.1671, 0.536], ["Ga", 0.8336, 0.4998, 0.5359], ["Ga", 0.9997, 0.8331, 0.5351], ["Ga", 0.9995, 0.3329, 0.535], ["N", 0.0, 0.5, 0.5215], ["N", 0.1667, 0.8333, 0.5215], ["N", 0.0, 0.0, 0.5215], ["N", 0.1667, 0.3333, 0.5215], ["N", 0.3333, 0.6667, 0.5215], ["N", 0.3333, 0.1667, 0.5215], ["N", 0.5, 0.5, 0.5215], ["N", 0.6667, 0.8333, 0.5215], ["N", 0.5, 0.0, 0.5215], ["N", 0.6667, 0.3333, 0.5215], ["N", 0.8333, 0.6667, 0.5215], ["N", 0.8333, 0.1667, 0.5215], ["Ga", 0.0, 0.5, 0.4804], ["Ga", 0.1667, 0.8333, 0.4804], ["Ga", 0.0, 0.0, 0.4804], ["Ga", 0.1667, 0.3333, 0.4804], ["Ga", 0.3333, 0.6667, 0.4804], ["Ga", 0.3333, 0.1667, 0.4804], ["Ga", 0.5, 0.5, 0.4804], ["Ga", 0.6667, 0.8333, 0.4804], ["Ga", 0.5, 0.0, 0.4804], ["Ga", 0.6667, 0.3333, 0.4804], ["Ga", 0.8333, 0.6667, 0.4804], ["Ga", 0.8333, 0.1667, 0.4804], ["N", 0.1667, 0.6667, 0.4669], ["N", 0.3333, 1.0, 0.4669], ["N", 0.1667, 0.1667, 0.4669], ["N", 0.3333, 0.5, 0.4669], ["N", 0.5, 0.8333, 0.4669], ["N", 0.5, 0.3333, 0.4669], ["N", 0.6667, 0.6667, 0.4669], ["N", 0.8333, 1.0, 0.4669], ["N", 0.6667, 0.1667, 0.4669], ["N", 0.8333, 0.5, 0.4669], ["N", 0.0, 0.8333, 0.4669], ["N", 1.0, 0.3333, 0.4669], ["Ga", 0.1667, 0.6667, 0.4258], ["Ga", 0.3333, 1.0, 0.4258], ["Ga", 0.1667, 0.1667, 0.4258], ["Ga", 0.3333, 0.5, 0.4258], ["Ga", 0.5, 0.8333, 0.4258], ["Ga", 0.5, 0.3333, 0.4258], ["Ga", 0.6667, 0.6667, 0.4258], ["Ga", 0.8333, 1.0, 0.4258], ["Ga", 0.6667, 0.1667, 0.4258], ["Ga", 0.8333, 0.5, 0.4258], ["Ga", 0.0, 0.8333, 0.4258], ["Ga", 1.0, 0.3333, 0.4258], ["N", 0.0, 0.5, 0.4124], ["N", 0.1667, 0.8333, 0.4124], ["N", 0.0, 0.0, 0.4124], ["N", 0.1667, 0.3333, 0.4124], ["N", 0.3333, 0.6667, 0.4124], ["N", 0.3333, 0.1667, 0.4124], ["N", 0.5, 0.5, 0.4124], ["N", 0.6667, 0.8333, 0.4124], ["N", 0.5, 0.0, 0.4124], ["N", 0.6667, 0.3333, 0.4124], ["N", 0.8333, 0.6667, 0.4124], ["N", 0.8333, 0.1667, 0.4124], ["Ga", 0.0, 0.5, 0.3713], ["Ga", 0.1667, 0.8333, 0.3713], ["Ga", 0.0, 0.0, 0.3713], ["Ga", 0.1667, 0.3333, 0.3713], ["Ga", 0.3333, 0.6667, 0.3713], ["Ga", 0.3333, 0.1667, 0.3713], ["Ga", 0.5, 0.5, 0.3713], ["Ga", 0.6667, 0.8333, 0.3713], ["Ga", 0.5, 0.0, 0.3713], ["Ga", 0.6667, 0.3333, 0.3713], ["Ga", 0.8333, 0.6667, 0.3713], ["Ga", 0.8333, 0.1667, 0.3713], ["N", 0.1667, 0.6667, 0.3578], ["N", 0.3333, 1.0, 0.3578], ["N", 0.1667, 0.1667, 0.3578], ["N", 0.3333, 0.5, 0.3578], ["N", 0.5, 0.8333, 0.3578], ["N", 0.5, 0.3333, 0.3578], ["N", 0.6667, 0.6667, 0.3578], ["N", 0.8333, 1.0, 0.3578], ["N", 0.6667, 0.1667, 0.3578], ["N", 0.8333, 0.5, 0.3578], ["N", 0.0, 0.8333, 0.3578], ["N", 1.0, 0.3333, 0.3578], ["H", 0.3333, 1.0, 0.3364], ["H", 0.1667, 0.1667, 0.3364], ["H", 0.3333, 0.5, 0.3364], ["H", 0.5, 0.8333, 0.3364], ["H", 0.6667, 0.6667, 0.3364], ["H", 0.6667, 0.1667, 0.3364], ["H", 0.8333, 0.5, 0.3364], ["H", 0.0, 0.8333, 0.3364], ["H", 1.0, 0.3333, 0.3364], ["Ga", 0.9971, 0.4997, 0.9992], ["Ga", 0.1652, 0.8342, 0.9995], ["Ga", 0.0002, 0.0008, 0.0004], ["Ga", 0.1601, 0.3309, 0.999], ["Ga", 0.3265, 0.6637, 0.9999], ["Ga", 0.3311, 0.1653, 0.0005], ["Ga", 0.4983, 0.5002, 0.0071], ["Ga", 0.6644, 0.8352, 0.9998], ["Ga", 0.4937, 0.9945, 0.9985], ["Ga", 0.6682, 0.3371, 0.9991], ["Ga", 0.8366, 0.6678, 0.0014], ["Ga", 0.8277, 0.166, 0.9978], ["N", 0.1623, 0.667, 0.0136], ["N", 0.3325, 0.9995, 0.0136], ["N", 0.1658, 0.1681, 0.0134], ["N", 0.3296, 0.4981, 0.0135], ["N", 0.4962, 0.8299, 0.0132], ["N", 0.4989, 0.3329, 0.0135], ["N", 0.6666, 0.6684, 0.0135], ["N", 0.8328, 0.0013, 0.0129], ["N", 0.6597, 0.1652, 0.0122], ["N", 0.8321, 0.5, 0.0142], ["N", 0.0015, 0.8357, 0.0142], ["N", 0.9938, 0.3311, 0.013], ["Ga", 0.1652, 0.6668, 0.0543], ["Ga", 0.3335, 0.9993, 0.0543], ["Ga", 0.1663, 0.167, 0.0543], ["Ga", 0.3306, 0.4997, 0.0551], ["Ga", 0.4994, 0.8333, 0.0542], ["Ga", 0.5002, 0.3313, 0.0551], ["Ga", 0.6686, 0.669, 0.0552], ["Ga", 0.8339, 0.0013, 0.054], ["Ga", 0.6657, 0.1661, 0.0535], ["Ga", 0.8337, 0.4997, 0.0546], ["Ga", 0.0013, 0.8343, 0.0547], ["Ga", 0.9983, 0.3327, 0.0539], ["N", 0.0, 0.5, 0.068], ["N", 0.1667, 0.8333, 0.068], ["N", 0.0, 0.0, 0.068], ["N", 0.1667, 0.3333, 0.068], ["N", 0.3333, 0.6667, 0.068], ["N", 0.3333, 0.1667, 0.068], ["N", 0.5, 0.5, 0.068], ["N", 0.6667, 0.8333, 0.068], ["N", 0.5, 0.0, 0.068], ["N", 0.6667, 0.3333, 0.068], ["N", 0.8333, 0.6667, 0.068], ["N", 0.8333, 0.1667, 0.068], ["Ga", 0.0, 0.5, 0.1091], ["Ga", 0.1667, 0.8333, 0.1091], ["Ga", 0.0, 0.0, 0.1091], ["Ga", 0.1667, 0.3333, 0.1091], ["Ga", 0.3333, 0.6667, 0.1091], ["Ga", 0.3333, 0.1667, 0.1091], ["Ga", 0.5, 0.5, 0.1091], ["Ga", 0.6667, 0.8333, 0.1091], ["Ga", 0.5, 0.0, 0.1091], ["Ga", 0.6667, 0.3333, 0.1091], ["Ga", 0.8333, 0.6667, 0.1091], ["Ga", 0.8333, 0.1667, 0.1091], ["N", 0.1667, 0.6667, 0.1226], ["N", 0.3333, 1.0, 0.1226], ["N", 0.1667, 0.1667, 0.1226], ["N", 0.3333, 0.5, 0.1226], ["N", 0.5, 0.8333, 0.1226], ["N", 0.5, 0.3333, 0.1226], ["N", 0.6667, 0.6667, 0.1226], ["N", 0.8333, 1.0, 0.1226], ["N", 0.6667, 0.1667, 0.1226], ["N", 0.8333, 0.5, 0.1226], ["N", 0.0, 0.8333, 0.1226], ["N", 1.0, 0.3333, 0.1226], ["Ga", 0.1667, 0.6667, 0.1637], ["Ga", 0.3333, 1.0, 0.1637], ["Ga", 0.1667, 0.1667, 0.1637], ["Ga", 0.3333, 0.5, 0.1637], ["Ga", 0.5, 0.8333, 0.1637], ["Ga", 0.5, 0.3333, 0.1637], ["Ga", 0.6667, 0.6667, 0.1637], ["Ga", 0.8333, 1.0, 0.1637], ["Ga", 0.6667, 0.1667, 0.1637], ["Ga", 0.8333, 0.5, 0.1637], ["Ga", 0.0, 0.8333, 0.1637], ["Ga", 1.0, 0.3333, 0.1637], ["N", 0.0, 0.5, 0.1772], ["N", 0.1667, 0.8333, 0.1772], ["N", 0.0, 0.0, 0.1772], ["N", 0.1667, 0.3333, 0.1772], ["N", 0.3333, 0.6667, 0.1772], ["N", 0.3333, 0.1667, 0.1772], ["N", 0.5, 0.5, 0.1772], ["N", 0.6667, 0.8333, 0.1772], ["N", 0.5, 0.0, 0.1772], ["N", 0.6667, 0.3333, 0.1772], ["N", 0.8333, 0.6667, 0.1772], ["N", 0.8333, 0.1667, 0.1772], ["Ga", 0.0, 0.5, 0.2183], ["Ga", 0.1667, 0.8333, 0.2183], ["Ga", 0.0, 0.0, 0.2183], ["Ga", 0.1667, 0.3333, 0.2183], ["Ga", 0.3333, 0.6667, 0.2183], ["Ga", 0.3333, 0.1667, 0.2183], ["Ga", 0.5, 0.5, 0.2183], ["Ga", 0.6667, 0.8333, 0.2183], ["Ga", 0.5, 0.0, 0.2183], ["Ga", 0.6667, 0.3333, 0.2183], ["Ga", 0.8333, 0.6667, 0.2183], ["Ga", 0.8333, 0.1667, 0.2183], ["N", 0.1667, 0.6667, 0.2317], ["N", 0.3333, 1.0, 0.2317], ["N", 0.1667, 0.1667, 0.2317], ["N", 0.3333, 0.5, 0.2317], ["N", 0.5, 0.8333, 0.2317], ["N", 0.5, 0.3333, 0.2317], ["N", 0.6667, 0.6667, 0.2317], ["N", 0.8333, 1.0, 0.2317], ["N", 0.6667, 0.1667, 0.2317], ["N", 0.8333, 0.5, 0.2317], ["N", 0.0, 0.8333, 0.2317], ["N", 1.0, 0.3333, 0.2317], ["H", 0.3333, 1.0, 0.2532], ["H", 0.1667, 0.1667, 0.2532], ["H", 0.3333, 0.5, 0.2532], ["H", 0.5, 0.8333, 0.2532], ["H", 0.6667, 0.6667, 0.2532], ["H", 0.6667, 0.1667, 0.2532], ["H", 0.8333, 0.5, 0.2532], ["H", 0.0, 0.8333, 0.2532], ["H", 1.0, 0.3333, 0.2532], ["Ca", 0.4321, 0.9875, 0.8779], ["Zr", 0.958, 0.3909, 0.7721], ["O", 0.6742, 0.8421, 0.9612], ["Zr", 0.157, 0.9728, 0.6474], ["O", 0.2422, 0.0655, 0.6862], ["O", 0.4735, 0.0966, 0.8001], ["O", 0.1465, 0.3507, 0.7927], ["O", 0.785, 0.1407, 0.9603], ["Zr", 0.2493, 0.2684, 0.815], ["Zr", 0.3, 0.0159, 0.7771], ["O", 0.0821, 0.5089, 0.6833], ["O", 0.6987, 0.3457, 0.6311], ["O", 0.6886, 0.9226, 0.6963], ["O", 0.8353, 0.1486, 0.6277], ["O", 0.3723, 0.6741, 0.7958], ["O", 0.6713, 0.828, 0.6302], ["Ca", 0.6459, 0.0473, 0.7847], ["O", 0.2288, 0.3713, 0.6831], ["O", 0.9328, 0.2062, 0.6882], ["O", 0.4218, 0.4322, 0.7956], ["Ca", 0.9943, 0.3352, 0.8356], ["O", 0.8277, 0.1759, 0.8658], ["O", 0.1812, 0.0952, 0.7919], ["Zr", 0.1817, 0.017, 0.9371], ["Zr", 0.0976, 0.4321, 0.9327], ["O", 0.3972, 0.1777, 0.7465], ["O", 0.8386, 0.4558, 0.756], ["O", 0.577, 0.7044, 0.8591], ["O", 0.1116, 0.2976, 0.9034], ["O", 0.773, 0.9523, 0.9127], ["Zr", 0.7049, 0.7944, 0.7275], ["O", 0.1792, 0.8828, 0.7426], ["Zr", 0.3857, 0.6617, 0.8763], ["O", 0.679, 0.6674, 0.691], ["Zr", 0.0922, 0.3714, 0.7104], ["Ca", 0.6323, 0.3131, 0.7292], ["O", 0.4661, 0.8428, 0.908], ["O", 0.7431, 0.6623, 0.9166], ["O", 0.3263, 0.1433, 0.6285], ["O", 0.0303, 0.4966, 0.6282], ["O", 0.524, 0.6499, 0.7458], ["Ca", 0.5659, 0.3104, 0.8202], ["O", 0.4331, 0.6162, 0.6643], ["O", 0.1473, 0.5114, 0.7486], ["O", 0.3327, 0.1605, 0.9621], ["O", 0.8356, 0.6783, 0.8013], ["Zr", 0.8799, 0.5977, 0.8332], ["O", 0.01, 0.9863, 0.9614], ["Ca", 0.9434, 0.0837, 0.8833], ["O", 0.6387, 0.1313, 0.7452], ["Zr", 0.2322, 0.6928, 0.8214], ["O", 0.674, 0.3754, 0.9613], ["O", 0.4976, 0.0106, 0.6307], ["O", 0.6064, 0.1343, 0.9071], ["O", 0.1857, 0.8571, 0.9604], ["Zr", 0.7681, 0.2943, 0.8843], ["O", 0.8161, 0.6699, 0.6291], ["O", 0.0211, 0.5387, 0.8064], ["Zr", 0.2993, 0.7828, 0.9355], ["Zr", 0.2722, 0.3019, 0.8818], ["Zr", 0.645, 0.585, 0.8791], ["O", 0.9819, 0.4962, 0.9609], ["O", 0.2791, 0.3774, 0.7353], ["Zr", 0.3199, 0.5144, 0.7692], ["O", 0.0096, 0.6606, 0.9158], ["O", 0.0113, 0.9332, 0.9078], ["O", 0.3211, 0.6879, 0.6261], ["O", 0.4721, 0.3381, 0.6938], ["O", 0.3776, 0.2709, 0.8467], ["O", 0.0218, 0.0099, 0.6284], ["O", 0.7979, 0.3899, 0.8453], ["O", 0.2984, 0.1736, 0.9065], ["O", 0.848, 0.6823, 0.9634], ["O", 0.1933, 0.3621, 0.6263], ["Ca", 0.6032, 0.6449, 0.8123], ["O", 0.3785, 0.8102, 0.851], ["Ca", 0.9707, 0.6343, 0.6523], ["Zr", 0.3007, 0.2196, 0.7172], ["O", 0.8845, 0.7928, 0.7363], ["Ca", 0.4988, 0.844, 0.6537], ["Ca", 0.4495, 0.5308, 0.704], ["O", 0.288, 0.6411, 0.9625], ["Zr", 0.6455, 0.6526, 0.6489], ["O", 0.117, 0.2171, 0.8488], ["Ca", 0.9843, 0.1073, 0.7678], ["Zr", 0.0646, 0.9088, 0.7148], ["Zr", 0.7577, 0.113, 0.7164], ["Ca", 0.509, 0.2556, 0.9298], ["O", 0.6791, 0.4193, 0.9007], ["O", 0.7589, 0.9626, 0.7524], ["O", 0.6549, 0.5161, 0.8405], ["Zr", 0.8303, 0.8407, 0.9379], ["O", 0.8603, 0.2175, 0.7962], ["O", 0.1462, 0.8139, 0.6273], ["O", 0.0133, 0.8267, 0.6762], ["O", 0.6881, 0.2162, 0.6913], ["O", 0.248, 0.9097, 0.9067], ["Zr", 0.2146, 0.5187, 0.6498], ["Ca", 0.8586, 0.3122, 0.6549], ["Zr", 0.6484, 0.0016, 0.9345], ["O", 0.0848, 0.091, 0.7265], ["O", 0.8612, 0.7138, 0.866], ["Ca", 0.9857, 0.6944, 0.7678], ["O", 0.4723, 0.9511, 0.9597], ["O", 0.9402, 0.2501, 0.7406], ["Zr", 0.8291, 0.5242, 0.9359], ["O", 0.517, 0.4885, 0.6262], ["O", 0.2331, 0.605, 0.9092], ["O", 0.146, 0.3376, 0.9615], ["O", 0.0863, 0.7132, 0.8506], ["O", 0.2377, 0.5333, 0.8493], ["Ca", 0.8634, 0.02, 0.6563], ["Zr", 0.0485, 0.7877, 0.8864], ["Ca", 0.5301, 0.1894, 0.657], ["O", 0.4294, 0.493, 0.8917], ["O", 0.2075, 0.8269, 0.7962], ["O", 0.9061, 0.3862, 0.9134], ["Ca", 0.3441, 0.3264, 0.6507]]}, "definitions": "The barrier for holes is the channel's valence edge less the insulator's, and that for electrons is the insulator's conduction edge less the channel's. By our own rule, the glass's valence edge passes over one filled level for every 20 anions, which in oxides usually puts it 0.2 to 0.7 eV under the highest, and with nitrogen can put it further. Its conduction edge passes over up to as many empty levels that are spread over fewer than ten atoms.", "run_times": ["r²SCAN and HSE06 on the channel's crystal (4 atoms): 11 s on 16 vCPUs (Intel Xeon).", "melt, quench and vibrations of the glass with PET-MAD, 6 runs (104 atoms): 931 to 984 s each on 4 vCPUs (Intel Xeon).", "r²SCAN relaxation of the glass in the DFT code, 6 runs (104 atoms): 106 to 472 s each on 16 vCPUs (AMD EPYC, Intel Xeon).", "levels of the glass in the DFT code, once with HSE06 and twice with dielectric-dependent PBE0, 6 runs (104 atoms): 231 to 384 s each on 16 vCPUs (AMD EPYC).", "melt and quench of the insulator on the channel with PET-MAD, 10 runs (286 atoms): 710 to 1,575 s each on 16 vCPUs (AMD EPYC, Intel Xeon).", "r²SCAN relaxation of the stack in the DFT code, 10 runs (376 atoms): 304 to 622 s each on 16 vCPUs (AMD EPYC, Intel Xeon)."]}